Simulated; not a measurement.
{"formula": "Pd3V2S8", "space_group": "Pbam", "property": "band gap", "method": {"name": "HSE06, without phonons or spin–orbit coupling, but for the values that name the coupling", "program": "dft", "known_error": "In our tests on nine compounds of Pd, Pt or Ir without moments, none an oxide, fluoride or chloride, HSE06 missed the measured gap by 0.3 eV on average, either way."}, "notes": ["HSE06's band edges were sought on its k-mesh, at points where the ground state's bands lie at or near their edges, and where its own levels pointed to a narrower gap. So a place that symmetry doesn't fix is usually taken from those bands, and is only rough.", "Coordinates of k are in the reciprocal axes of the conventional cell."], "caution": "The crystal's structure or ground state is in some doubt; see the notes after the results.", "values": {"band_gap_eV": 1.04, "gap_type": "indirect", "valence_top_at": "near k = (0, 0.39, 0)", "conduction_bottom_at": "zone-boundary point k = (0, 0, 0.5)", "least_direct_gap_eV": 1.13, "least_direct_gap_at": "near k = (0.06, 0.06, 0.01)", "band_gap_with_spin_orbit_eV": 1.04}, "structure": {"cell": {"a": 10.305, "b": 14.415, "c": 3.381}, "sites": [["Pd", "2a", 0, 0, 0], ["Pd", "4g", 0.1312, 0.2751, 0], ["V", "4h", 0.2041, 0.8755, 0.5], ["S", "4g", 0.0434, 0.8428, 0], ["S", "4g", 0.2254, 0.9929, 0], ["S", "4h", 0.0707, 0.378, 0.5], ["S", "4h", 0.2359, 0.7161, 0.5]], "relaxed_in": "r²SCAN", "starting_structure": "a guess, made by putting other elements into a known structure and scaling its cell"}, "ground_state": {"method": "r²SCAN", "program": "dft", "energy_above_hull_meV_per_atom": 39, "band_gap_eV": 0.48, "magnetic_order": "none"}, "notes_on_the_results": {"notes": ["Spin–orbit coupling doesn't change the gap in r²SCAN on this structure, and so is taken not to change HSE06's.", "The remaining notes are on the crystal's structure and ground state.", "Another structure of this formula, one from OQMD in space group P-3m1, lies 19 meV per atom below the crystal."]}, "run_times": {"this_property": ["HSE06 single point with band energies (26 atoms, 32 k-points, bands at 8 k-points): 34 s on 32 vCPUs (AMD EPYC).", "r²SCAN+SOC single point with band energies (26 atoms, 32 k-points, with a search for the band edges over many further k-points): 39 s on 16 vCPUs (Intel Xeon).", "Together these used 29 vCPU-minutes.", "Of these, the runs added for a study of the band edges with spin–orbit coupling (methods run: r²SCAN+SOC) used 10 vCPU-minutes.", "A calculation may also rest on runs that weren't added for it."]}}